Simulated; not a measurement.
{"formula": "Ba2GaSnN", "space_group": "P2_1/m", "property": "optical response and colour of a metal", "method": {"name": "r²SCAN+rVV10", "program": "dft", "known_error": "In our tests on 21 metals, its reflectance near 633 nm missed the measured one by 4 percentage points in the median, but by 19 to 28 in copper, TiN and AuAl₂, and in an earlier test by 38 in VN."}, "notes": ["The spectrum is that of independent particles, without local fields or spin–orbit coupling. The free electrons' damping isn't calculated, but taken as 0.1 eV. The transitions between bands are smeared by 0.1 eV, and their lifetimes, which would smooth peaks and dips, are left out.", "A reflectance is a flat surface's at normal incidence, and the colour is that of its mirror reflection in daylight. They and ε are means over polarisations. The film is free-standing and has that mean ε, and the sunlight is AM1.5G. The sphere is far smaller than the wavelength, and a value for a range is a mean over photon energy."], "caution": "Some of these results are doubtful; see the notes after them.", "values": {"unscreened_plasma_energy_of_free_electrons_eV": null, "polarisation_of_plasmon_and_onset": "none, as they are those of the mean ε", "lowest_plasmon_eV": null, "interband_onset_eV": 0.51, "reflectance_percent": {"450 nm": 34, "550 nm": 38, "633 nm": 35, "650 nm": 36}, "permittivity_at_633_nm": {"ε1": 6.4, "ε2": 9.0}, "interband_ε2": {"0.5 eV": 0.81, "0.75 eV": 7.9, "1 eV": 14, "1.25 eV": 9.9, "1.5 eV": 8.8, "2 eV": 8.8, "3 eV": 7.1, "5 eV": 6.4}, "colour_CIELAB": {"L*": 67, "a*": -3, "b*": 3, "C*": 4}, "sunlight_absorbed_by_an_opaque_piece_percent": 64, "daylight_through_a_10_nm_film_percent": 43, "width_of_hyperbolic_range_eV": 0.0, "absorption_of_a_small_sphere_in_water_um2_per_um3": {"400 to 700 nm": 15, "700 to 1350 nm": 4.6}, "mean_interband_ε2_from_800_to_2500_nm": 9.1}, "structure": {"cell": {"a": 7.396, "b": 4.38, "c": 9.488, "beta": 109.2}, "sites": [["Ba", "2e", 0.1926, 0.25, 0.3743], ["Ba", "2e", 0.199, 0.25, 0.9641], ["Ga", "2e", 0.5517, 0.25, 0.7611], ["Sn", "2e", 0.6641, 0.25, 0.2978], ["N", "2e", 0.8201, 0.25, 0.8319]], "relaxed_in": "r²SCAN+rVV10", "starting_structure": "a calculated one, made by putting other elements into a structure from the Materials Project or the Crystallography Open Database and relaxing it with the learned potential PET-OMat"}, "ground_state": {"method": "r²SCAN+rVV10", "program": "dft", "energy_above_hull_meV_per_atom": 0, "magnetic_order": "none"}, "notes_on_the_results": {"notes": ["In this method it is a semimetal, whose few free carriers depend on how the Fermi level is smeared. Their plasma energy comes out about 0.7 eV (1.1 along b, 0.5 at 34° from c and 0.3 at 15° from a), which is too rough to count as a value, and the plasmon gets none either.", "Up to 8 eV, the mean ε₂ of the transitions between bands has local peaks of 15 at 1.0 eV, 10 at 1.8 eV and 8.2 at 3.6 eV. It first reaches 1 at 0.51 eV.", "At 633 nm, by axis, ε is 3.3 + 15i along b, 5.6 + 6.9i along c and 10 + 5.0i perpendicular to the bc plane. Depending on the polarisation, the reflectance runs from 30 to 46%, a contrast of 16 points.", "The absorption of a small sphere of it in water has no strong, clear peak between 0.5 and 5 eV, but rises to 54 μm² per μm³ by 5 eV. The sphere's plasmon needs ε₁ near −3.5 and a small ε₂.", "From 4.43 eV to 5.85 eV, ε₁ is negative for one polarisation and positive for another, and that is the widest of several such stretches. But to count as hyperbolic it has to be larger in size than ε₂ in both, and no such range is 0.05 eV wide. Within that stretch it comes nearest at 5.51 eV, where ε is −2.1 + 6.5i perpendicular to the bc plane and 2.6 + 8.0i along c.", "The remaining notes are on the crystal's structure and ground state.", "The ground state's bands, in r²SCAN+rVV10, touch or overlap only slightly, and that functional can close a real gap."]}, "run_times": {"this_property": ["r²SCAN+rVV10 single point with independent-particle optics (10 atoms, 200 k-points, 99 empty bands): 16 min on 16 vCPUs (AMD EPYC)."]}}